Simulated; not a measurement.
{"property": "hyperfine couplings of a paramagnetic defect, as ESR and ENDOR would see them", "host": "hafnon, HfSiO₄", "formula": "HfSiO4", "defect": "Fe on a site of Hf", "symbol": "Fe_Hf", "charge": -1, "spin_S": "5/2", "method": "Every coupling is calculated by DFT, and not measured, in the plane-wave PAW program VASP 6.6.1 (a patched build), with the tensors as in Szász, Hornos, Marsman and Gali (Phys. Rev. B 88, 075202). Each is under its method's name: the screened hybrid HSE06; DD-PBE0, an unscreened hybrid with a share of 1/ε∞ = 0.269 of exact exchange (with ε∞ from r²SCAN in our DFT code); the meta-GGA r²SCAN; or the GGA PBEsol. With less exact exchange a trapped carrier tends to spread further. The cell has 180 sites, on r²SCAN's lattice from our DFT code, with the Γ point alone, a cutoff of 400 eV and the PAW files Fe_pv, Hf_sv, O and Si_GW. The starting structure and the spin came from an earlier search over sites, shapes and spins, in r²SCAN and HSE06 in our DFT code. HSE06 relaxed it at that spin, aiming at forces under 0.05 eV/Å. Each method was then made self-consistent at that one structure and spin, from HSE06's orbitals. The contact term includes VASP's perturbative term for the core's polarisation at Fe and O, which VASP finds with a GGA's potential in every method. It leaves out the frozen core's polarisation at Hf and Si. No quadrupole coupling is given for Hf, as the field gradient there depends too much on the PAW file or on spin–orbit coupling. No zero-field splitting is given, since this method can't give one for spins on heavier atoms or on separate anions. The calculation is scalar-relativistic, with no spin–orbit coupling, and so has no g shift and no orbital term. It has no vibrations either. Nuclear spins, moments and abundances are from EasySpin's table, after Stone (IAEA INDC(NDS)-0658 and 0650).", "lab_check": "For transition-metal guests' own nuclei, the method missed its check against 28 measured couplings: HSE06's median error in a coupling's size was 39%, with 8 within 30%. DD-PBE0's was 39%, r²SCAN's 51% and PBEsol's 48%. Even the 16 d³ and d⁵ ions of V to Fe, which have little orbital moment, were all too small in size in HSE06, by 30 to 57%. The 5 d⁷ and d⁸ ions of Co, Ni and Cu, whose orbital term is left out, were all too large, by 15 to 216%. For nuclei other than transition-metal guests' own, the method passed its check against 73 measured couplings of 45 centres: HSE06's median error in a coupling's size was 7%, with 65 within 30%. DD-PBE0's was 7%, r²SCAN's 10% and PBEsol's 19%. HSE06's median error in 16 measured quadrupole couplings' sizes was 8%, and 58 of 71 centres had the point group of their source's model. Signs weren't checked, and many of the measured values were read from abstracts or from others' tables. Another 8 measured centres have no finished calculation.", "known_error": "In tests in HSE06 on a few centres, the largest coupling of the atom with the most spin changed by up to 7% in a cell twice as large (5 centres, in SiC, AlN, Si₃N₄ and HfO₂), by up to 3% with a higher cutoff and finer grids (9 centres), and by under 1% when relaxed further (10). In the first two of those tests, weaker couplings changed by up to 11% and 6%. All of those were at the Γ point. For five more centres in smaller cells of InGaZnO₄, In₂O₃ and ZnO, three of them at a mean-value point, the higher cutoff and finer grids changed none by over 4%. In narrower gaps the spin reaches further, and the errors are larger: for Se⁺ in Si, in PBEsol, 512 sites on a mesh changed the nearest Si's coupling by about 20%, and a weaker one by over a factor of two. Each PAW file was tested on a few small radicals or free ions, against all-electron X2C in PySCF in the same functional, with the coupling's operator by our own code. Each isotope below has VASP's error in a for the worst test with s-like spin, and for the worst with pure p or d spin, whose a comes from polarisation alone, where there was such a test. Those errors are percentages of the all-electron HSE06 value, and a positive one lies on the side away from zero. With p or d spin, much of r²SCAN's and PBEsol's difference from HSE06 in a is this error in the core's treatment, so b and the atoms' spins compare the functionals more fairly. The field gradients weren't tested in that way. Quadrupole couplings of B, Zn, Ga, Ge and In may be somewhat off. Searching 47 defects again, with three times the random moves, found a state that was over 0.1 eV lower at 5 of their 154 stable charges (3%), all in oxides.", "definitions": "Couplings are for H = S·A·I, with the state's whole spin S, and include the sign of the isotope's magnetic moment. The isotropic part a is the contact term. The axial part b is half of the dipolar principal value of largest size, so an axial tensor has a + 2b along its axis and a − b across it. At g = 2, 28.0 MHz splits a line by 1 mT. Vzz is the electric field gradient's principal value of largest size, and η is |Vxx − Vyy|/|Vzz|. In the methods other than HSE06, b and Vzz are from the principal values whose axes lie nearest to HSE06's. An atom's spin is the net spin, in electrons, of all the space that is nearer to it than to any other atom, so a vacancy's is shared among its neighbours. The parts by angular momentum are those within its PAW sphere, which misses much of a diffuse orbital and can take in some of a neighbour's. Places are in Å from the defect's middle. They and the axes are in the Cartesian frame of the primitive cell below. A small v is a vacancy.", "notes": ["Spin lies in the d shell of Fe. Except in high-spin d⁵ and octahedral d³, the missing orbital term can change its couplings by up to a factor of three, or even their sign."], "structure_in_HSE06": {"in_words": "One Fe lies on an 8-fold site of Hf, with 8 O at 2.07 to 2.32 Å.", "atoms_as_element_x_y_z_spin": ["Fe 0.00 0.00 0.00 4.37", "O 2.04 0.00 0.39 0.08", "O -2.04 0.00 0.39 0.08", "O 0.00 -2.04 -0.39 0.08", "O 0.00 2.04 -0.39 0.08", "O 0.00 1.24 1.96 0.06", "O 0.00 -1.24 1.96 0.06", "O 1.24 0.00 -1.96 0.06", "O -1.24 0.00 -1.96 0.06"]}, "spin_on_all_atoms_by_element": {"HSE06": {"Fe": 4.37, "Hf": 0.01, "O": 0.59, "Si": 0.02}, "DD-PBE0": {"Fe": 4.39, "Hf": 0.01, "O": 0.58, "Si": 0.02}, "r²SCAN": {"Fe": 4.25, "Hf": 0.01, "O": 0.71, "Si": 0.03}, "PBEsol": {"Fe": 4.12, "Hf": 0.02, "O": 0.83, "Si": 0.04}}, "isotopes": {"⁵⁷Fe": {"I": "1/2", "γ/2π_MHz/T": 1.379, "natural_abundance_percent": 2.119, "tests_on_radicals": {"with pure d spin": {"all_electron_a_in_HSE06_MHz": -40.0, "VASP's_error_percent": {"HSE06": -3, "r²SCAN": 23, "PBEsol": 2}}}}, "¹⁷O": {"I": "5/2", "γ/2π_MHz/T": -5.774, "Q_barn": -0.0256, "natural_abundance_percent": 0.038, "tests_on_radicals": {"with s-like spin": {"all_electron_a_in_HSE06_MHz": -275, "VASP's_error_percent": {"HSE06": 3, "r²SCAN": 15, "PBEsol": 6}}, "with pure p spin": {"all_electron_a_in_HSE06_MHz": -58.8, "VASP's_error_percent": {"HSE06": 5, "r²SCAN": 69, "PBEsol": 19}}, "VASP's_error_in_b_in_HSE06_percent": 2}}, "²⁹Si": {"I": "1/2", "γ/2π_MHz/T": -8.465, "natural_abundance_percent": 4.6832, "tests_on_radicals": {"with s-like spin": {"all_electron_a_in_HSE06_MHz": -416, "VASP's_error_percent": {"HSE06": 1, "r²SCAN": -5, "PBEsol": 2}}, "with pure p spin": {"all_electron_a_in_HSE06_MHz": -145, "VASP's_error_percent": {"HSE06": 3, "r²SCAN": -15, "PBEsol": 8}}, "VASP's_error_in_b_in_HSE06_percent": -1}}, "¹⁷⁷Hf": {"I": "7/2", "γ/2π_MHz/T": 1.728, "Q_barn": 3.37, "natural_abundance_percent": 18.6, "tests_on_radicals": {"with pure d spin": "none", "with s-like spin": {"all_electron_a_in_HSE06_MHz": 511, "VASP's_error_percent": {"HSE06": 10, "r²SCAN": 10, "PBEsol": 12}}, "VASP's_error_in_b_in_HSE06_percent": -7}}}, "about_the_shells": "No symmetry was imposed on the runs. The approximate point group has those of the crystal's operations that keep the nearby atoms within 0.07 Å (0.2 Å in a flexible network, if its bonds match), and the main spins and their couplings within 15%, in HSE06 or on a mesh if one was run. Spins and tensors are averaged over it, since the supercell and its k-point often have less symmetry than the defect. Where they split like nuclei by more than that, the group found is too low. A shell is the nuclei of one element that lie about as far from the defect's middle and whose principal values match within about 5% of the largest, by symmetry or by chance. Its values are their mean, and its place, neighbours and axis are those of one of them. Only the defect's own atoms, those with the most spin and the most strongly coupled are given, and none that lies nearly as close to the defect's image in the next cell. The values are for one frozen structure, whose spin can be gathered on fewer atoms than ESR finds. A real centre that hops or tunnels between like distortions shows their average, and one on another of the host's sites may differ.", "approximate_point_group": "D2d", "shells": [{"nucleus": "⁵⁷Fe", "count": 1, "role": "the defect's own and the one with the most spin in HSE06", "place_Å": "0.00 0.00 0.00", "neighbours": "8 O at 2.07 to 2.32 Å", "spin_on_each_atom": {"HSE06": 4.373, "DD-PBE0": 4.39, "r²SCAN": 4.255, "PBEsol": 4.115}, "spin_in_its_sphere_in_HSE06": {"s": 0.014, "p": 0.014, "d": 4.302}, "isotropic_a_MHz": {"HSE06": -22.2, "DD-PBE0": -22.5, "r²SCAN": -17.9, "PBEsol": -17.8}, "core's_part_of_a_in_HSE06_MHz": -30.9, "axial_b_MHz": {"HSE06": -0.17, "DD-PBE0": -0.17, "r²SCAN": -0.2, "PBEsol": -0.2}, "principal_values_in_HSE06_MHz": [-22.5, -22.0, -22.0], "axis_of_b_in_HSE06": "0.00 0.00 1.00"}, {"nucleus": "¹⁷O", "count": 4, "place_Å": "2.04 0.00 0.39", "from_the_nearest_atom_with_the_most_spin_Å": 2.07, "neighbours": "1 Si at 1.62 Å, 1 Fe at 2.07 Å and 1 Hf at 2.23 Å", "spin_on_each_atom": {"HSE06": 0.078, "DD-PBE0": 0.076, "r²SCAN": 0.089, "PBEsol": 0.101}, "spin_in_its_sphere_in_HSE06": {"s": 0.009, "p": 0.061}, "isotropic_a_MHz": {"HSE06": -14.3, "DD-PBE0": -14.3, "r²SCAN": -16.0, "PBEsol": -15.2}, "core's_part_of_a_in_HSE06_MHz": 1.84, "axial_b_MHz": {"HSE06": -2.24, "DD-PBE0": -2.23, "r²SCAN": -2.33, "PBEsol": -2.23}, "principal_values_in_HSE06_MHz": [-18.8, -12.8, -11.4], "axis_of_b_in_HSE06": "0.99 0.00 0.10", "quadrupole_coupling_eQVzz/h_MHz": {"HSE06": 3.26, "DD-PBE0": 3.26, "r²SCAN": 3.0, "PBEsol": 2.91}, "η_in_HSE06": 0.95}, {"nucleus": "¹⁷O", "count": 4, "place_Å": "0.00 1.24 1.96", "from_the_nearest_atom_with_the_most_spin_Å": 2.32, "neighbours": "1 Si at 1.61 Å, 1 Hf at 2.06 Å and 1 Fe at 2.32 Å", "spin_on_each_atom": {"HSE06": 0.061, "DD-PBE0": 0.059, "r²SCAN": 0.072, "PBEsol": 0.084}, "spin_in_its_sphere_in_HSE06": {"s": 0.004, "p": 0.052}, "isotropic_a_MHz": {"HSE06": -6.29, "DD-PBE0": -6.26, "r²SCAN": -7.37, "PBEsol": -6.63}, "core's_part_of_a_in_HSE06_MHz": 1.68, "axial_b_MHz": {"HSE06": -2.65, "DD-PBE0": -2.6, "r²SCAN": -2.95, "PBEsol": -3.11}, "principal_values_in_HSE06_MHz": [-11.6, -3.83, -3.46], "axis_of_b_in_HSE06": "0.00 0.51 0.86", "quadrupole_coupling_eQVzz/h_MHz": {"HSE06": -2.91, "DD-PBE0": -2.92, "r²SCAN": -2.65, "PBEsol": -2.5}, "η_in_HSE06": 0.78}, {"nucleus": "²⁹Si", "count": 4, "place_Å": "3.24 0.00 1.48", "from_the_nearest_atom_with_the_most_spin_Å": 3.56, "neighbours": "4 O at 1.62 to 1.63 Å", "spin_on_each_atom": {"HSE06": 0.005, "DD-PBE0": 0.005, "r²SCAN": 0.006, "PBEsol": 0.007}, "spin_in_its_sphere_in_HSE06": {"s": 0.001, "p": 0.003, "d": 0.002}, "isotropic_a_MHz": {"HSE06": -2.25, "DD-PBE0": -2.21, "r²SCAN": -2.61, "PBEsol": -3.17}, "axial_b_MHz": {"HSE06": -0.55, "DD-PBE0": -0.55, "r²SCAN": -0.57, "PBEsol": -0.59}, "principal_values_in_HSE06_MHz": [-3.36, -1.72, -1.67], "axis_of_b_in_HSE06": "0.80 0.00 0.60"}, {"nucleus": "²⁹Si", "count": 2, "place_Å": "0.00 0.00 -2.99", "from_the_nearest_atom_with_the_most_spin_Å": 2.99, "neighbours": "4 O at 1.61 to 1.64 Å", "spin_on_each_atom": {"HSE06": 0.001, "DD-PBE0": 0.001, "r²SCAN": 0.001, "PBEsol": 0.003}, "spin_in_its_sphere_in_HSE06": {"s": -0.001}, "isotropic_a_MHz": {"HSE06": 1.2, "DD-PBE0": 1.2, "r²SCAN": 1.43, "PBEsol": 1.28}, "axial_b_MHz": {"HSE06": -0.52, "DD-PBE0": -0.52, "r²SCAN": -0.5, "PBEsol": -0.48}, "principal_values_in_HSE06_MHz": [1.88, 1.56, 0.17], "axis_of_b_in_HSE06": "0.00 0.00 1.00"}, {"nucleus": "¹⁷O", "count": 4, "place_Å": "4.47 0.00 0.42", "from_the_nearest_atom_with_the_most_spin_Å": 4.49, "neighbours": "1 Si at 1.63 Å and 2 Hf at 2.12 to 2.27 Å", "spin_on_each_atom": {"HSE06": 0.005, "DD-PBE0": 0.004, "r²SCAN": 0.006, "PBEsol": 0.007}, "spin_in_its_sphere_in_HSE06": {"p": 0.004}, "isotropic_a_MHz": {"HSE06": -0.41, "DD-PBE0": -0.41, "r²SCAN": -0.57, "PBEsol": -0.54}, "core's_part_of_a_in_HSE06_MHz": 0.12, "axial_b_MHz": {"HSE06": -0.25, "DD-PBE0": -0.24, "r²SCAN": -0.28, "PBEsol": -0.29}, "principal_values_in_HSE06_MHz": [-0.91, -0.18, -0.15], "axis_of_b_in_HSE06": "1.00 0.00 0.03", "quadrupole_coupling_eQVzz/h_MHz": {"HSE06": -2.92, "DD-PBE0": -2.93, "r²SCAN": -2.73, "PBEsol": -2.64}, "η_in_HSE06": 0.87}, {"nucleus": "¹⁷⁷Hf", "count": 4, "place_Å": "3.24 0.00 -1.48", "from_the_nearest_atom_with_the_most_spin_Å": 3.56, "neighbours": "8 O at 2.06 to 2.28 Å", "spin_on_each_atom": {"HSE06": 0.002, "DD-PBE0": 0.002, "r²SCAN": 0.002, "PBEsol": 0.004}, "spin_in_its_sphere_in_HSE06": {"d": 0.002}, "isotropic_a_MHz": {"HSE06": -0.74, "DD-PBE0": -0.74, "r²SCAN": -0.93, "PBEsol": -0.81}, "axial_b_MHz": {"HSE06": 0.09, "DD-PBE0": 0.09, "r²SCAN": 0.09, "PBEsol": 0.1}, "principal_values_in_HSE06_MHz": [-0.89, -0.77, -0.57], "axis_of_b_in_HSE06": "-0.59 0.00 0.80"}], "agreement_between_methods": {"about": "Each is against HSE06. The overlap is 1 − Σ|s − s′|/Σ(|s| + |s′|) over all atoms, and is 1 where their spins are the same. The counts and the mean are over the shells above that have a principal value of 5 MHz or more in HSE06, and the mean is of the changes' sizes, in the principal value whose axis lies nearest to that of HSE06's largest. DD-PBE0 has nearly HSE06's share of exact exchange in this host, so their agreement is little test.", "DD-PBE0": {"overlap_of_the_atoms'_spins": 1.0, "shells_with_the_same_sign_of_a": "3 of 3", "same_strongest_shell": true, "mean_change_in_the_largest_principal_value_percent": 1}, "r²SCAN": {"overlap_of_the_atoms'_spins": 0.98, "shells_with_the_same_sign_of_a": "3 of 3", "same_strongest_shell": false, "mean_change_in_the_largest_principal_value_percent": 14}, "PBEsol": {"overlap_of_the_atoms'_spins": 0.95, "shells_with_the_same_sign_of_a": "3 of 3", "same_strongest_shell": false, "mean_change_in_the_largest_principal_value_percent": 12}}, "host_crystal": {"space_group": "I4_1/amd", "primitive_cell_Å": ["3.2906 3.2906 2.9854", "-3.2906 -3.2906 2.9854", "3.2906 -3.2906 -2.9854"], "supercell_matrix": [[3, 1, 1], [-1, 0, 2], [-2, -3, -2]], "nearest_image_Å": 13.7}, "run_times": ["a rough start in PBEsol or PBEsol+U, an HSE06 relaxation, and the couplings in HSE06 and then in the three other methods, in VASP (180 atoms): 10,735 s on 16 vCPUs (AMD EPYC)."]}